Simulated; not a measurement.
{"formula": "Hf2Mn3Ru", "space_group": "P6_3/mmc", "property": "relaxed structure and formation energy", "method": {"name": "r²SCAN", "program": "dft", "known_error": "On magnetic metals in our tests, it missed measured formation enthalpies by 0.08 eV per atom and volumes by 2% on average. Its competing phases and elements may have used any of our builds. Put on one zero, their energies agreed within 0.13 meV per atom in nine of ten, but about one magnetic run in fifty ended in another state."}, "notes": ["A learned potential took the relaxation's first steps, and DFT finished it. No distortion of lower symmetry was looked for, except any that an order of spins or orbitals brings, so the crystal may be unstable against one.", "The values with spin–orbit coupling rest on a further run, with no atom moved and the spins started along c. All the others leave it out.", "The hull is built from a list of measured and predicted phases of these elements, in the same method. Most of those were relaxed by a learned potential and then loosely by DFT, which in a few left the potential's cell as it was.", "In our tests the cohesive energies of 22 transition metals missed by 0.4 eV per atom on average, and a compound carries its elements' errors in proportion.", "The states at the Fermi level are averaged over about 0.1 eV.", "The formation energy is relative to hcp Hf, antiferromagnetic δ-Mn (lower in r²SCAN than its usual form) and hcp Ru.", "Our list of phases has no other structure of this formula, so none was compared.", "r²SCAN can give a metal moments that are too large, or that the real one lacks, and can choose the wrong order."], "caution": "Some of these results are doubtful; see the notes after them.", "values": {"formation_energy_eV_per_atom": -0.311, "energy_above_hull_meV_per_atom": 72, "cohesive_energy_eV_per_atom": 5.1, "band_gap_eV": 0.0, "states_at_fermi_level_per_eV_per_atom": 0.84, "unenhanced_sommerfeld_coefficient_mJ_per_K2_per_mol_of_atoms": 1.99, "density_g_per_cm3": 11.03, "volume_Å3_per_atom": 15.62, "magnetic_order": "antiferromagnetic", "kind_of_order_is_decided_in_this_method": true, "net_moment_μB_per_formula_unit": 0.0, "formation_energy_with_spin_orbit_eV_per_atom": -0.317, "band_gap_with_spin_orbit_eV": 0.0, "states_at_fermi_level_with_spin_orbit_per_eV_per_atom": 0.83, "dimensions_of_bonding": 3, "is_polar": false, "nearest_neighbours_Å": {"Mn–Mn": 2.47, "Mn–Ru": 2.59, "Hf–Mn": 2.96}, "neighbours": {"Hf": "9 Mn (6 at 2.96 and 3 at 3.04 Å), 3 Ru at 2.98 Å and 4 Hf (1 at 3.07 and 3 at 3.14 Å)", "Mn": "4 Mn (2 at 2.47 and 2 at 2.60 Å), 2 Ru at 2.59 Å and 6 Hf (4 at 2.96 and 2 at 3.04 Å) [icosahedron]", "Ru": "6 Mn at 2.59 Å and 6 Hf at 2.98 Å [icosahedron]"}, "lowest_mixture_of_other_formulas": [{"formula": "HfMn2", "space_group": "P6_3/mmc", "share_of_atoms": 0.5, "formation_energy_eV_per_atom": -0.192, "structure_is_from": "the Materials Project"}, {"formula": "HfRu", "space_group": "Pm-3m", "share_of_atoms": 0.333, "formation_energy_eV_per_atom": -0.864, "structure_is_from": "the Materials Project"}, {"formula": "Mn", "share_of_atoms": 0.167}], "energy_above_that_mixture_meV_per_atom": 72}, "structure": {"cell": {"a": 5.068, "c": 8.43}, "sites": [["Hf", "4f", "1/3", "2/3", 0.0678], ["Mn", "6h", 0.8293, 0.6586, 0.25], ["Ru", "2a", 0, 0, 0]], "relaxed_in": "r²SCAN", "before_relaxation": {"source": "a calculated one from the Alexandria database", "space_group": "P6_3/mmc", "cell": {"a": 4.884, "c": 8.527}, "sites": [["Hf", "4f", "1/3", "2/3", 0.0678], ["Mn", "6h", 0.8249, 0.6498, 0.25], ["Ru", "2a", 0, 0, 0]]}}, "notes_on_the_results": {"notes": ["The relaxed crystal is itself among the listed phases, one built by analogy with a form of Hf₂V₃Ru.", "A non-collinear magnetic order, of which none was calculated, is likely to be lower.", "In its magnetic order, a distortion strains the crystal by up to 1.2% and shifts atoms by up to 0.04 Å, which is averaged out in the structure that is given."]}, "run_times": {"relaxation_and_ground_state": ["The learned potential PET-OMat, first guess at the structure, which DFT may not use (12 atoms): 7 s on 4 vCPUs (Intel Xeon).", "r²SCAN single point, 2 runs (12 atoms, spin-polarised): 35 s (75 k-points) and 89 s (320 k-points, light settings) on 4 vCPUs (Intel Xeon).", "r²SCAN relaxation, 7 runs (spin-polarised): from 29 s (12 atoms, 245 k-points, 5 steps) to 1.7 min (24 atoms, 108 k-points, 7 steps) on 16 vCPUs (Intel Xeon), summing to 7.5 min.", "r²SCAN single point, 3 runs (12 atoms, spin-polarised, light settings): from 28 s to 45 s (both of those: 320 k-points) on 4 vCPUs (Intel Xeon), summing to 1.8 min.", "r²SCAN single point, 17 runs (spin-polarised): from 12 s (12 atoms, 320 k-points, light settings) to 2.9 min (24 atoms, 300 k-points) on 16 vCPUs, summing to 15 min.", "r²SCAN single point with band energies (24 atoms, 300 k-points, bands at 116 k-points, spin-polarised): 3.8 min on 16 vCPUs (Intel Xeon).", "r²SCAN single point with density of states (24 atoms, 54 k-points, 432-point k-mesh for the density of states, spin-polarised): 58 s on 16 vCPUs (Intel Xeon).", "r²SCAN+SOC single point with density of states (24 atoms, 54 k-points, 432-point k-mesh for the density of states): 7.6 min on 16 vCPUs (Intel Xeon).", "Together these used 9.6 vCPU-hours."]}}